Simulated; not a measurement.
{"formula": "Sc2AlCrO6", "space_group": "R3", "property": "band gap", "method": {"name": "HSE06, without phonons or spin–orbit coupling", "program": "dft", "known_error": "In our tests on 44 magnetic insulators of 3d metals, HSE06 missed the measured gap, mostly an edge of absorption, by 0.7 eV on average, and was usually too wide."}, "notes": ["Whether the gap is direct is judged in the zone of the magnetic cell, which is twice as large as the crystal's primitive cell and folds its bands.", "Excitations within a partly filled d shell can absorb light far below this gap.", "The remaining notes are on the crystal's structure and ground state.", "r²SCAN+U can choose the wrong magnetic order, or give one to a crystal that really has none."], "structure": {"cell": {"a": 5.119, "c": 13.447}, "sites": [["Sc", "3a", 0, 0, 0], ["Sc", "3a", 0, 0, 0.4986], ["Al", "3a", 0, 0, 0.2126], ["Cr", "3a", 0, 0, 0.7104], ["O", "9b", 0.0508, 0.3423, 0.281], ["O", "9b", 0.0583, 0.6999, 0.7842]], "relaxed_in": "r²SCAN+U (U = 1 eV on Cr)", "starting_structure": "a calculated one from the Alexandria database"}, "values": {"band_gap_eV": 5.23, "gap_type": "direct", "least_direct_gap_eV": 5.23, "sizes_of_the_largest_moments_within_atomic_spheres_μB": {"Cr": 2.43}}, "ground_state": {"method": "r²SCAN+U", "program": "dft", "energy_above_hull_meV_per_atom": 52, "band_gap_eV": 3.73, "magnetic_order": "antiferromagnetic"}, "run_times": {"this_property": ["HSE06 single point (20 atoms, 32 k-points, spin-polarised): 28 s on 16 vCPUs (AMD EPYC)."]}}